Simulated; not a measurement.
{"formula": "Y3Cu7Al2", "space_group": "R-3m", "property": "Bader charges", "method": {"name": "r²SCAN, with Bader's analysis of the density", "program": "our DFT code", "known_error": "In our tests on over 100 crystals, our DFT code's and VASP's mean charges of an element differed by 0.01 e in the median, and by about 0.3 e at most, in perchlorates, where our DFT code's match a calculation with all the electrons."}, "notes": ["Sites are numbered by element in the order of the structure's list, and are given only where an element's atoms differ by 0.05 e or more.", "A Bader charge is not an oxidation state: in a salt it's usually smaller, and in an alloy it also counts how the atoms share the space.", "Our own script averages the atoms' charges, and gives any maximum of the density on a bond between two like atoms of a non-metal or metalloid to those atoms.", "Electrons between the atoms, as in an electride, count as an atom's unless the density has a maximum there."], "structure": {"cell": {"a": 5.235, "c": 24.532}, "sites": [["Y", "3a", 0, 0, 0], ["Y", "6c", 0, 0, 0.1403], ["Cu", "3b", 0, 0, 0.5], ["Cu", "18h", 0.1666, 0.8334, 0.2516], ["Al", "6c", 0, 0, 0.3329]], "relaxed_in": "r²SCAN", "starting_structure": "a calculated one from the Alexandria database"}, "values": {"mean_charges_e": {"Y": 1.57, "Cu": -0.97, "Al": 1.05}, "charges_of_unlike_sites_e": {"Cu1": -0.68, "Cu2": -1.02}, "mean_basin_volumes_Å3": {"Y": 15.7, "Cu": 17.9, "Al": 10.6}}, "ground_state": {"method": "r²SCAN", "program": "our DFT code", "energy_above_hull_meV_per_atom": 66, "magnetic_order": "none"}, "run_times": {"this_property": ["Our DFT code, r²SCAN single point with Bader charges (12 atoms, 500 k-points): 55 s on 4 vCPUs (Intel Xeon)."]}}